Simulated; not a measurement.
{"material": "amorphous Al₆₅Na₃₅ oxide", "nominal_atomic_percent": {"Al": 30.23, "Na": 16.28, "O": 53.49}, "how_its_cells_were_made": "The learned potential PET-MAD-S 1.6 cooled 6 melts of about 100 atoms (starting temperature 3400 to 3700 K) at 75 to 81 K/ps, with its pressure corrected to DFT's, to 45% of their starting temperature, and then to 300 K in a few ps. VASP, in r²SCAN+rVV10 without spin, then relaxed each glass's atoms and volume at 0 K. Springs kept the hot anions from pairing. So fast a quench leaves more disorder than a real glass has, and the composition may really crystallise or unmix.", "cell": "Number 1 of 6. One cell's values scatter about the glass's.", "atoms_in_the_cell": {"Al": 30, "Na": 16, "O": 53}, "structure": {"method": "A learned potential's quench, last relaxed in r²SCAN+rVV10 by our DFT code.", "cubic_cell_side_angstrom": 10.769, "positions_angstrom": {"Al": [[10.02, 8.49, 7.77], [8.47, 4.36, 8.22], [8.21, 10.34, 7.3], [7.11, 7.2, 7.5], [0.01, 6.28, 9.86], [2.83, 2.02, 7.51], [3.0, 6.67, 3.66], [8.67, 0.35, 1.45], [5.34, 7.54, 4.83], [8.2, 1.73, 9.63], [1.49, 4.3, 4.13], [0.07, 2.48, 8.06], [0.49, 1.54, 3.14], [6.62, 6.28, 2.01], [6.26, 3.38, 3.92], [0.18, 6.88, 5.01], [3.22, 2.41, 10.41], [4.07, 4.83, 6.13], [0.35, 0.23, 5.98], [8.37, 0.87, 4.39], [3.83, 1.17, 2.44], [4.06, 2.53, 5.11], [0.39, 1.24, 0.08], [5.11, 7.5, 10.33], [2.81, 4.57, 8.63], [2.55, 8.82, 5.69], [2.76, 7.23, 8.41], [4.91, 8.75, 2.17], [10.56, 9.25, 0.05], [9.92, 7.06, 1.97]], "Na": [[2.71, 10.02, 9.3], [4.98, 9.22, 7.36], [5.45, 10.73, 4.68], [5.76, 0.23, 0.34], [0.26, 5.21, 7.28], [5.67, 4.96, 9.04], [5.89, 2.17, 7.52], [8.11, 8.58, 4.16], [9.48, 3.69, 4.95], [2.09, 7.11, 0.84], [7.74, 8.24, 10.38], [4.11, 4.66, 1.56], [1.72, 9.48, 2.9], [6.23, 3.18, 0.7], [1.1, 4.16, 1.34], [8.8, 4.62, 0.47]], "O": [[4.84, 2.19, 3.57], [4.63, 10.4, 2.56], [8.24, 6.7, 1.49], [7.41, 5.5, 7.48], [5.63, 8.81, 0.58], [4.24, 8.85, 5.17], [6.39, 4.63, 2.68], [9.53, 3.31, 7.25], [1.6, 2.41, 0.24], [1.52, 3.44, 8.26], [2.58, 8.64, 7.44], [8.24, 8.59, 7.87], [10.02, 1.84, 9.55], [2.82, 3.76, 5.16], [3.55, 5.92, 7.52], [3.43, 1.35, 9.03], [3.46, 7.79, 2.42], [10.31, 1.11, 1.67], [10.21, 0.99, 4.6], [1.1, 1.38, 7.07], [8.08, 10.64, 3.0], [3.87, 1.24, 6.22], [10.74, 5.93, 0.8], [0.95, 10.44, 10.42], [10.5, 8.04, 9.45], [5.97, 7.5, 8.81], [0.43, 5.17, 5.16], [3.9, 3.56, 7.5], [2.17, 1.06, 2.96], [6.03, 7.63, 3.15], [1.59, 6.03, 9.08], [7.63, 10.73, 5.71], [7.7, 1.51, 0.54], [6.6, 7.73, 5.94], [9.59, 5.29, 9.17], [5.41, 3.74, 5.45], [3.45, 7.78, 9.91], [4.27, 6.13, 4.82], [7.49, 3.35, 9.31], [1.85, 7.47, 4.72], [5.62, 6.11, 0.54], [8.97, 9.93, 0.22], [10.54, 7.37, 6.62], [2.32, 5.27, 2.89], [4.3, 1.95, 0.94], [7.5, 0.62, 8.47], [7.7, 2.48, 4.21], [3.61, 4.14, 10.13], [10.01, 10.19, 7.15], [1.46, 10.01, 5.17], [0.19, 8.41, 1.5], [0.42, 3.24, 3.3], [9.87, 7.17, 3.7]]}}, "density": {"method": "The volume that VASP's r²SCAN+rVV10 gave after the learned potential's quench.", "known_error": "It was 4% from the measured density (root mean square) in 45 oxide glasses and dense films.", "g_per_cm3": 2.69}, "thermal_conductivity": {"method": "Calculated by the harmonic theory of Allen and Feldman, in r²SCAN+rVV10 without spin, by our plane-wave PAW DFT code. That relaxed the cell's atoms again at its volume, to 0.003 eV/Å, and found its force constants by perturbation theory, at 500 eV and Γ. They were interpolated to 4×4×4 wavevectors, with the long-ranged forces of the Born charges. A mode's diffusivity sums its couplings to the others by the heat flux, and we gave that sum's delta function a Gaussian's standard deviation of 1.2 meV, which is four spacings of the lower half of the modes. The modes have Bose–Einstein statistics, and the structure is frozen at every temperature. Anharmonicity, the long free paths of sound waves, any electrons' heat and a film's interfaces are left out.", "known_error": "It usually reads low, and it failed its check on films. For about 55 bulk oxide glasses at room temperature, it gave a median 0.8 of the measured value, and 0.65 to 1.1 for eight in ten. About a quarter of those were measured as diffusivities, which we multiplied by our own heat capacities. For 19 oxide and nitride films the median was 0.8 too, but that range was 0.5 to 1.6, and it predicted the changes between one laboratory's films no better than assuming none. In–Zn and In–Ga–Zn oxides read 0.45 to 0.75, and no oxide of Hf or Zr could be checked. Other temperatures are nearly unchecked, and the cold values can be much lower still, as Si₃N₄'s was at 100 K.", "at_300_k_w_per_m_k": 1.14, "along_x_y_and_z_at_300_k_w_per_m_k": [0.992, 1.14, 1.29], "by_temperature_w_per_m_k": {"100 K": 0.544, "150 K": 0.785, "200 K": 0.948, "250 K": 1.06, "300 K": 1.14, "400 K": 1.24, "500 K": 1.3, "600 K": 1.33}}, "dielectric_response": {"method": "Perturbation theory in r²SCAN+rVV10 by our DFT code, on a shifted 2×2×2 mesh, with the ions' part from the harmonic modes at Γ. One soft mode can dominate that part in a cell.", "known_error": "These weren't themselves checked against measurements. In 356 oxide cells both constants were a median 2% above those of a method in VASP, whose static constant erred by about 25% against measured oxides. That one was 1.6 to 1.8 times too high for five of nine films with much La or Zr, and only 0.4 to 0.6 of the four highest measured constants, those of Nb₂O₅, SrTa₂O₆, LaLuO₃ and a bismuth borate.", "electronic_dielectric_constant": 2.5, "static_dielectric_constant": 6.94, "mean_born_charges_e": {"Al": 2.49, "Na": 1.06, "O": -1.73}}, "run_times": ["r²SCAN+rVV10 relaxation, perturbation theory with a field and Allen–Feldman sums in our DFT code (99 atoms): 425 s on 16 vCPUs (AMD EPYC)."]}